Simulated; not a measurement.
{"formula": "K2CdZn2S4", "space_group": "C2/m", "property": "Bader charges", "method": {"name": "r²SCAN, with Bader's analysis of the density", "program": "our DFT code", "known_error": "In our tests on over 100 crystals, our DFT code's and VASP's mean charges of an element differed by 0.01 e in the median, and by about 0.3 e at most, in perchlorates, where our DFT code's match a calculation with all the electrons."}, "notes": ["A Bader charge is not an oxidation state: in a salt it's usually smaller, and in an alloy it also counts how the atoms share the space.", "Our own script averages the atoms' charges, and gives any maximum of the density on a bond between two like atoms of a non-metal or metalloid to those atoms.", "The remaining notes are on the crystal's structure and ground state.", "The gap in r²SCAN is typically 20 to 30% too narrow, by our tests."], "values": {"mean_charges_e": {"K": 0.83, "Cd": 0.97, "Zn": 0.92, "S": -1.12}, "mean_basin_volumes_Å3": {"K": 21.3, "Cd": 17.4, "Zn": 12.8, "S": 30.6}}, "structure": {"cell": {"a": 15.468, "b": 3.86, "c": 7.374, "beta": 109.19}, "sites": [["K", "4i", 0.1236, 0, 0.5332], ["Cd", "2a", 0, 0, 0], ["Zn", "4i", 0.3271, 0, 0.0131], ["S", "4i", 0.2144, 0, 0.1833], ["S", "4i", 0.474, 0, 0.2238]], "relaxed_in": "r²SCAN", "starting_structure": "a calculated one from the Alexandria database"}, "ground_state": {"method": "r²SCAN", "program": "our DFT code", "energy_above_hull_meV_per_atom": 9, "magnetic_order": "none"}, "run_times": {"this_property": ["Our DFT code, r²SCAN single point with Bader charges (9 atoms, 200 k-points): 29 s on 4 vCPUs (Intel Xeon)."]}}